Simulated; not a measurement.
{"formula": "ZrMnPt6", "space_group": "P4/mmm", "property": "magnetocrystalline anisotropy and orbital moments", "method": {"name": "r²SCAN with spin–orbit coupling, in the projected form, by second variation, summed by tetrahedra", "program": "dft", "known_error": "On 20 ferromagnetic metals in our tests, given their measured structures and orders, it had the measured easy direction for 16 and the anisotropy constant within a factor of two for 10, but another order can reverse its sign. r²SCAN has no unique form for spins that can tilt. On 60 random magnets with small cells, in the DFT code but with smearing, older PAW data and coarser k-meshes, the spin–orbit part in its multicollinear form, which we trust less, differed from the projected form's by a median of 21%, and had the other sign for 6. In the projected form, second variation came within 10% of self-consistent runs for 56 of the 58 of those that had both."}, "notes": ["With so heavy an element, second variation can be a third off a self-consistent result.", "The anisotropy is for 0 K, and includes the dipolar energy. We haven't tested the orbital moments against measurements.", "An element's sites are numbered as they come in the structure.", "The remaining notes are on the crystal's structure and ground state.", "r²SCAN can give a metal moments that are too large, or that the real one lacks, and can choose the wrong order."], "structure": {"cell": {"a": 3.977, "c": 7.909}, "sites": [["Zr", "1a", 0, 0, 0], ["Mn", "1b", 0, 0, 0.5], ["Pt", "1c", 0.5, 0.5, 0], ["Pt", "1d", 0.5, 0.5, 0.5], ["Pt", "4i", 0, 0.5, 0.2539]], "relaxed_in": "r²SCAN", "starting_structure": "a calculated one from the Alexandria database"}, "values": {"anisotropy_constant_MJ_per_m3": -1.88, "anisotropy_energy_meV_per_magnetic_atom": -1.5, "easy_plane_at_right_angles_to": "c", "direction_is_clear_of_the_k_point_error": true, "field_that_turns_it_out_of_the_plane_T": 10, "spin_magnetisation_T": 0.45, "orbital_moments_μB": {"spins along c": {"Mn": 0.026, "Pt1": 0.011, "Pt2": 0.005, "Pt3": 0.021}, "spins along a": {"Mn": 0.023, "Pt1": 0.016, "Pt2": -0.001, "Pt3": 0.02}}}, "ground_state": {"method": "r²SCAN", "program": "dft", "energy_above_hull_meV_per_atom": 0, "magnetic_order": "ferromagnetic"}, "notes_on_the_results": {"notes": ["Spin–orbit coupling is added to the collinear state by second variation. In r²SCAN the spin moments within atomic spheres are Mn 4.20, Pt1 0.07, Pt2 0.15, Pt3 0.13 μB.", "The spins lie in the plane at right angles to c. Along c they cost 1.47 meV per magnetic atom more, so K = −1.88 MJ/m³, to within about 0.10 from the k-points and how they are summed.", "In meV per magnetic atom, the energy along a less that along c is made of −1.26 from spin–orbit coupling in second variation with smearing, −0.15 from removing the smearing and −0.06 from the dipolar fields between the atoms (without a sample's shape). Half the change in each element's spin–orbit energy is Zr +0.00, Mn +0.13, Pt −1.49. That splits what two elements cause together equally between them, and would add up to the first part if second order were exact.", "Orbital moments are means over a site's atoms, projected on orthogonalised (Löwdin) atomic orbitals, in second variation, and positive where parallel to the atom's spin.", "As a magnet it has no easy axis, and so no magnetic hardness.", "The dipolar part is summed over the spin density of the run without spin–orbit coupling. It leaves out each atom's field on itself, taking an atom to be all the points that lie nearest to it.", "In its projected form, r²SCAN sees the spin density only along the direction that is being tested, so a tilt of the spins away from that direction has no exchange field.", "The finest k-mesh has 11,664 points. The directions' energies are summed on it by tetrahedra, which have no smearing but converge more slowly with the k-mesh. The density, the spin and orbital moments and the elements' shares have a Gaussian smearing of 0.1 eV. The PAW data and the cutoff, of 627 eV, are the defaults of the DFT code."]}, "run_times": {"this_property": ["r²SCAN single point (8 atoms, 432 k-points, spin-polarised): 28 s on 4 vCPUs (Intel Xeon).", "NumPy and SciPy, dipolar sum over the spin density: 4 s on 4 vCPUs (Intel Xeon).", "r²SCAN single point with force-theorem magnetic anisotropy, continued from the converged state, 2 runs (8 atoms, 432 k-points, spin-polarised): 3.7 min (3,456-point k-mesh for the non-self-consistent bands) and 8.4 min (11,664-point k-mesh for the non-self-consistent bands) on 4 vCPUs (Intel Xeon).", "Together these used 51 vCPU-minutes."]}}